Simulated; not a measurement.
{"formula": "Hf8Zn2C3N3", "space_group": "P-3m1", "property": "optical response and colour of a metal", "method": {"name": "r²SCAN", "program": "dft", "known_error": "In our tests on 21 metals, its reflectance near 633 nm missed the measured one by 4 percentage points in the median, but by 19 to 28 in copper, TiN and AuAl₂, and in an earlier test by 38 in VN."}, "notes": ["The spectrum is that of independent particles, without local fields or spin–orbit coupling. The free electrons' damping isn't calculated, but taken as 0.1 eV. The transitions between bands are smeared by 0.1 eV, and their lifetimes, which would smooth peaks and dips, are left out.", "A reflectance is a flat surface's at normal incidence, and the colour is that of its mirror reflection in daylight. They and ε are means over polarisations. The film is free-standing and has that mean ε, and the sunlight is AM1.5G. The sphere is far smaller than the wavelength, and a value for a range is a mean over photon energy.", "The lowest plasmon is taken as the first energy at which ε₁ rises through zero with an ε₂ under 2, or under 5 if that zero is sharp. The strongest peak of energy loss can lie far higher. Over 8 eV ε₁ often grazes zero, so the plasmon can be many eV wide, and another zero could have counted. Its energy hasn't been tested against measurement."], "structure": {"cell": {"a": 3.251, "c": 24.439}, "sites": [["Hf", "2c", 0, 0, 0.1603], ["Hf", "2c", 0, 0, 0.3434], ["Hf", "2d", "1/3", "2/3", 0.0533], ["Hf", "2d", "1/3", "2/3", 0.4454], ["Zn", "2d", "1/3", "2/3", 0.2532], ["C", "1a", 0, 0, 0], ["C", "2d", "1/3", "2/3", 0.8875], ["N", "1b", 0, 0, 0.5], ["N", "2d", "1/3", "2/3", 0.6053]], "relaxed_in": "r²SCAN", "starting_structure": "a calculated one from the Open Quantum Materials Database"}, "values": {"unscreened_plasma_energy_of_free_electrons_eV": 3.27, "least_unscreened_plasma_energy_over_polarisations_eV": 1.17, "polarisation_of_plasmon_and_onset": "across c", "lowest_plasmon_eV": 17.63, "interband_onset_eV": null, "reflectance_percent": {"450 nm": 43, "550 nm": 49, "633 nm": 56, "650 nm": 57}, "permittivity_at_633_nm": {"ε1": -2.9, "ε2": 17}, "interband_ε2": {"0.5 eV": 52, "0.75 eV": 42, "1 eV": 41, "1.25 eV": 24, "1.5 eV": 21, "2 eV": 16, "3 eV": 10, "5 eV": 6.3}, "plasmonic_quality_−ε1/ε2_at_633_nm": 0.17, "colour_CIELAB": {"L*": 76, "a*": 3, "b*": 7, "C*": 7}, "sunlight_absorbed_by_an_opaque_piece_percent": 44, "daylight_through_a_10_nm_film_percent": 31, "width_of_hyperbolic_range_eV": 0.0, "absorption_of_a_small_sphere_in_water_um2_per_um3": {"400 to 700 nm": 20, "700 to 1350 nm": 5.6}, "mean_interband_ε2_from_800_to_2500_nm": 35}, "ground_state": {"method": "r²SCAN", "program": "dft", "energy_above_hull_meV_per_atom": 91, "magnetic_order": "none"}, "notes_on_the_results": {"notes": ["The free electrons' plasma energy is 3.27 eV (3.9 across c and 1.2 along c). The plasmon is given for light polarised across c, where the crystal conducts best. That polarisation's ε₁ first rises through zero at 2.40 eV, but with an ε₂ of 10 that is too damped to count as a plasmon. The lowest zero that is sharp, or has little loss, is the plasmon at 17.63 eV.", "For light polarised across c, the ε₂ of the transitions between bands is already over 1 at 0.3 eV, the lowest energy that is looked at, so no onset is given. A clear window, in which it stays under 1 just above the plasmon, is looked for only where the plasmon lies under 5 eV.", "At 633 nm, by axis, ε is −5.0 + 13i across c and 1.3 + 24i along c.", "Between 0.5 and 5 eV, a small sphere of it in water absorbs with its most prominent peak at 4.20 eV, where its cross-section for each volume is 53 μm² per μm³ and ε is −0.21 + 6.3i for the polarisation that absorbs most. The sphere's plasmon needs ε₁ near −3.5 and a small ε₂.", "From 2.40 eV to 3.59 eV, ε₁ is negative for one polarisation and positive for another, and that is the widest of several such stretches. But to count as hyperbolic it has to be larger in size than ε₂ in both, and no such range is 0.05 eV wide. Within that stretch it comes nearest at 3.28 eV, where ε is 2.8 + 9.1i across c and −2.4 + 7.9i along c."]}, "run_times": {"this_property": ["r²SCAN single point with independent-particle optics (16 atoms, 338 k-points, 241 bands, k·p interpolation between the k-points): 5.0 min on 4 vCPUs (Intel Xeon)."]}}